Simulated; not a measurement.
{"material": "amorphous SiO₂/largely crystalline HfO₂ with an oxide layer of 50% La and 50% Sm", "family": "dipole layers between amorphous silica and largely crystalline hafnia", "design": {"dopant": "La", "codopant": "Sm", "share": 50}, "added_cations_1e14_per_cm2": {"La": 3.63, "Sm": 3.63}, "method": "Learned potentials made this structure. NEP89 quenched the two films, and PET-MAD relaxed them, and then, with every mass set to 25 u, melted the middle of the stack at 5000 K, held it at 3200 K for 4.5 ps, cooled it to 1400 K in 9 ps and then to 100 K, and relaxed it. r²SCAN in our DFT code at 500 eV (PAW, Γ point, dipole correction) then relaxed it for up to 12 steps, towards 0.12 eV/Å. Atoms tagged 0 stayed where the potentials put them, and those tagged 2 moved as one body. The undoped stacks' and crystalline oxides' values were calculated beforehand in our DFT code, with the same PAW files. A threshold shift is the vacuum step of a blank, which is the same stack with a layer of HfO₂, less this stack's. The learned potential is poor for open 4f shells, so it melted Y in place of Sm, and only the DFT relaxation tells the two apart. There Sm is trivalent, with its 4f electrons held in the core, so their levels are left out of the gap.", "check_against_measurements": "This method missed its check: for six elements, differences between mean shifts were 0.32 V off, where 0.25 was allowed and predicting no change gives 0.44. That supports a large change's direction, and not its size. The other quantities are unchecked. No measured shift was compared for Sm.", "limits": "There is no silicon channel, gate metal or fixed charge, and the layer was put at the interface by hand. The potentials have no explicit long-range electrostatics. PET-MAD's energies favour large dipoles more than r²SCAN's do, so it probably exaggerates differences between layers. The slab's free faces can set its gap. The melt's height is fixed by an assumed volume for each oxide, which the added thickness mostly repeats.", "note": "This is one small glass. Its step scatters from glass to glass by 0.6 to 1.2 V, depending on the layer, so only the mean of many is a prediction. A state's shares are as our DFT code divides it among the atoms, and another division would give other shares.", "caution": "Some of these results are doubtful; see the notes after them.", "zero_of_the_shifts": "The blank only adds HfO₂ to HfO₂, which should shift nothing, yet its vacuum step lies 0.26 ± 0.05 V from that of the stack with no layer, for an unknown cause. So the zero of these shifts is unsure by about that much, and those from the blank were mostly more negative than the measured ones.", "threshold_shift_of_all_cells_V": {"mean": -0.546, "standard_error": 0.072, "cells": 128, "mean_from_the_stack_with_no_layer": -0.282}, "r2SCAN": {"vacuum_step_hafnia_less_silica_eV": -0.628, "slab_gap_eV": 3.208, "highest_filled_state_shares": {"Si": 0.05, "O": 0.94, "Hf": 0.0, "La": 0.0, "Sm": 0.01}, "lowest_empty_state_shares": {"Si": 0.49, "O": 0.49, "Hf": 0.0, "La": 0.02, "Sm": 0.0}, "threshold_shift_V": -1.167, "largest_force_left_eV_per_angstrom": 0.109, "dopants": {"La": {"effective_coordination_number": 5.95, "oxygen_bond_angstrom": 2.451, "share_of_its_oxygens_on_Si": 0.61, "share_of_its_oxygens_on_Hf": 0.48}, "Sm": {"effective_coordination_number": 5.96, "oxygen_bond_angstrom": 2.352, "share_of_its_oxygens_on_Si": 0.48, "share_of_its_oxygens_on_Hf": 0.61}}, "Si_O_Si_bridges": 39, "oxygens_on_one_Si": 17, "O_O_bonds": 0}, "structure_from_the_learned_potentials": {"cell_angstrom": [10.5, 10.5, 29.0], "elements": "Si O O Si O O Si O O O O O O O O O O O Si Si O Si O O O O Si Si O O Si O O Si Si O Si O Si Si O O O O Si Si O O O O O O O Si Si O O O Si Si Si O O Si O O O Si O O O Si O O O O Hf O O O O Hf O O O O Hf O O O O O O Hf O Hf O O Hf O O O O Hf Hf Hf Hf Hf O Hf Hf Hf Hf O Hf Hf Hf O Hf O O O O Hf O Hf O O O O O O O O O O Hf O O Hf O Hf O O La O O La Sm O La O O Sm O O O O O La O O Sm Sm", "tags": "00100110100011011001000010011011101100100111100001101101110010010111010111121121111211222212122221221222112121112122112211122111221212221122211211111111111111111111", "positions_angstrom": [[9.808, 4.388, 5.942], [6.827, 3.411, 7.736], [0.678, 4.492, 12.085], [0.954, 9.727, 6.39], [6.502, 7.398, 5.394], [6.1, 4.436, 10.296], [2.938, 4.43, 9.115], [2.878, 5.903, 8.298], [8.558, 7.712, 9.728], [0.759, 0.532, 5.404], [5.803, 4.938, 5.946], [9.678, 7.114, 7.398], [9.801, 6.839, 11.981], [4.102, 7.743, 9.945], [9.866, 4.404, 7.557], [2.365, 9.852, 12.192], [0.25, 1.046, 11.505], [4.779, 7.23, 7.231], [6.358, 0.833, 6.378], [9.4, 1.444, 10.698], [8.28, 4.0, 5.548], [10.03, 7.358, 5.835], [0.396, 3.266, 5.45], [7.738, 0.859, 7.277], [8.606, 4.576, 12.401], [0.888, 8.255, 5.709], [6.811, 3.658, 6.14], [9.338, 8.151, 11.095], [4.759, 0.952, 11.686], [4.859, 0.7, 7.094], [10.355, 4.011, 9.038], [0.132, 9.972, 13.61], [5.851, 1.95, 9.619], [3.263, 0.778, 7.528], [5.841, 3.462, 9.061], [3.058, 4.656, 10.747], [3.914, 7.117, 8.574], [10.159, 9.804, 7.412], [7.777, 5.027, 13.843], [6.037, 6.415, 6.589], [4.265, 3.652, 8.555], [2.739, 3.066, 12.901], [6.311, 5.371, 13.176], [1.479, 3.775, 8.919], [2.557, 6.614, 14.37], [0.844, 1.93, 6.255], [7.196, 6.24, 7.748], [6.655, 10.052, 5.397], [10.175, 5.834, 5.268], [2.912, 0.994, 14.475], [9.934, 5.273, 9.986], [2.39, 1.992, 6.818], [0.18, 9.02, 10.995], [4.893, 0.695, 10.073], [7.415, 8.677, 5.791], [8.356, 8.886, 12.155], [9.662, 2.827, 9.884], [3.497, 0.738, 9.157], [9.21, 0.554, 7.924], [8.287, 7.394, 8.166], [3.236, 2.579, 14.416], [6.299, 2.237, 5.533], [8.869, 8.301, 5.147], [0.807, 10.1, 12.106], [10.222, 1.77, 7.454], [2.727, 5.939, 15.837], [8.066, 1.446, 11.6], [9.83, 5.253, 11.614], [7.6, 8.695, 7.433], [9.088, 0.367, 9.503], [2.43, 9.941, 7.058], [2.266, 4.396, 12.176], [6.222, 2.93, 20.05], [0.618, 5.865, 18.007], [6.184, 5.614, 20.21], [6.166, 9.192, 23.842], [6.258, 4.285, 18.571], [0.857, 0.522, 18.097], [2.667, 9.195, 23.844], [8.066, 0.46, 18.095], [9.672, 5.549, 20.185], [2.686, 9.819, 18.386], [6.311, 0.383, 20.089], [4.412, 6.789, 21.839], [0.671, 3.204, 17.96], [3.657, 7.729, 14.01], [4.41, 2.792, 23.416], [9.664, 6.753, 23.801], [0.914, 9.514, 22.03], [2.664, 3.94, 23.853], [7.966, 8.417, 18.094], [6.162, 1.499, 23.786], [2.807, 5.641, 13.061], [2.664, 0.129, 22.31], [0.906, 1.544, 21.831], [6.166, 0.13, 22.314], [4.41, 1.539, 21.83], [6.083, 10.105, 16.346], [9.665, 0.134, 22.317], [9.666, 9.197, 23.848], [7.886, 5.612, 18.236], [4.415, 9.512, 22.025], [7.914, 1.543, 21.834], [4.416, 8.046, 23.42], [0.959, 1.874, 19.622], [7.982, 1.726, 19.713], [0.912, 2.792, 23.421], [9.6, 4.334, 18.514], [6.159, 3.94, 23.843], [9.644, 9.522, 18.478], [7.77, 7.06, 19.646], [6.792, 10.196, 11.945], [7.917, 8.046, 23.421], [5.015, 2.831, 17.763], [6.162, 5.38, 22.32], [2.663, 5.381, 22.326], [4.39, 6.735, 19.645], [2.789, 2.837, 19.416], [0.915, 8.048, 23.426], [9.662, 1.501, 23.791], [1.036, 7.225, 14.482], [1.011, 8.537, 18.709], [3.411, 7.974, 18.449], [9.664, 5.383, 22.327], [7.917, 6.792, 21.838], [0.736, 6.854, 19.799], [9.666, 0.365, 20.138], [5.957, 8.083, 19.521], [7.915, 4.266, 22.033], [7.918, 9.514, 22.028], [2.56, 5.895, 20.19], [2.664, 6.753, 23.797], [10.097, 9.007, 16.363], [2.66, 1.498, 23.781], [0.913, 4.267, 22.039], [6.167, 6.75, 23.791], [6.374, 9.726, 18.222], [6.426, 0.728, 13.63], [4.41, 4.263, 22.028], [7.912, 2.794, 23.42], [9.662, 3.943, 23.853], [4.517, 1.779, 19.628], [9.677, 2.927, 19.988], [0.91, 6.794, 21.843], [0.92, 0.651, 15.646], [5.927, 9.955, 10.086], [7.95, 3.106, 18.046], [6.214, 2.951, 12.389], [2.724, 4.172, 17.465], [5.656, 8.733, 12.629], [4.941, 6.753, 12.066], [8.486, 6.256, 14.567], [4.459, 0.23, 18.337], [9.539, 8.12, 14.316], [2.585, 0.381, 20.178], [9.519, 8.086, 19.99], [7.564, 3.584, 14.546], [2.363, 9.594, 16.406], [4.564, 5.389, 18.188], [6.486, 1.763, 15.805], [4.805, 2.89, 14.483], [2.299, 3.091, 15.628], [4.011, 9.891, 13.542], [1.411, 7.565, 16.702]]}, "structure_after_r2SCAN": {"cell_angstrom": [10.5, 10.5, 29.0], "elements": "Si O O Si O O Si O O O O O O O O O O O Si Si O Si O O O O Si Si O O Si O O Si Si O Si O Si Si O O O O Si Si O O O O O O O Si Si O O O Si Si Si O O Si O O O Si O O O Si O O O O Hf O O O O Hf O O O O Hf O O O O O O Hf O Hf O O Hf O O O O Hf Hf Hf Hf Hf O Hf Hf Hf Hf O Hf Hf Hf O Hf O O O O Hf O Hf O O O O O O O O O O Hf O O Hf O Hf O O La O O La Sm O La O O Sm O O O O O La O O Sm Sm", "tags": "00100110100011011001000010011011101100100111100001101101110010010111010111121121111211222212122221221222112121112122112211122111221212221122211211111111111111111111", "positions_angstrom": [[9.808, 4.388, 5.942], [6.827, 3.411, 7.736], [0.662, 4.525, 12.057], [0.954, 9.727, 6.39], [6.502, 7.398, 5.394], [6.096, 4.537, 10.248], [2.934, 4.433, 9.072], [2.878, 5.903, 8.298], [8.565, 7.718, 9.706], [0.759, 0.532, 5.404], [5.803, 4.938, 5.946], [9.678, 7.114, 7.398], [9.769, 6.873, 11.914], [4.134, 7.75, 9.936], [9.866, 4.404, 7.557], [2.482, 9.82, 12.193], [0.373, 1.036, 11.355], [4.779, 7.23, 7.231], [6.358, 0.833, 6.378], [9.46, 1.44, 10.674], [8.28, 4.0, 5.548], [10.03, 7.358, 5.835], [0.396, 3.266, 5.45], [7.738, 0.859, 7.277], [8.597, 4.594, 12.313], [0.888, 8.255, 5.709], [6.811, 3.658, 6.14], [9.415, 8.2, 11.004], [4.829, 0.941, 11.684], [4.859, 0.7, 7.094], [10.375, 4.008, 9.022], [0.122, 10.051, 13.438], [5.839, 2.03, 9.683], [3.263, 0.778, 7.528], [5.84, 3.518, 9.053], [3.039, 4.758, 10.669], [3.914, 7.117, 8.574], [10.159, 9.804, 7.412], [7.791, 4.993, 13.767], [6.037, 6.415, 6.589], [4.265, 3.652, 8.555], [2.799, 3.11, 12.67], [6.314, 5.343, 13.14], [1.491, 3.746, 8.88], [2.456, 6.722, 14.215], [0.844, 1.93, 6.255], [7.196, 6.24, 7.748], [6.655, 10.052, 5.397], [10.175, 5.834, 5.268], [2.725, 1.084, 14.28], [9.975, 5.296, 9.936], [2.39, 1.992, 6.818], [0.297, 8.996, 10.889], [4.897, 0.725, 10.062], [7.415, 8.677, 5.791], [8.425, 8.99, 12.008], [9.669, 2.836, 9.864], [3.501, 0.774, 9.155], [9.21, 0.554, 7.924], [8.287, 7.394, 8.166], [3.119, 2.636, 14.226], [6.299, 2.237, 5.533], [8.869, 8.301, 5.147], [0.944, 10.095, 12.001], [10.222, 1.77, 7.454], [2.509, 6.052, 15.68], [8.141, 1.467, 11.598], [9.827, 5.288, 11.556], [7.6, 8.695, 7.433], [9.078, 0.36, 9.497], [2.43, 9.941, 7.058], [2.252, 4.468, 12.073], [5.791, 3.164, 19.827], [0.153, 6.076, 17.782], [5.744, 5.848, 19.971], [5.7, 9.442, 23.593], [5.82, 4.517, 18.349], [0.441, 0.74, 17.831], [2.202, 9.444, 23.595], [7.536, 0.674, 17.794], [9.192, 5.785, 19.934], [2.24, 10.066, 18.183], [5.867, 0.602, 19.846], [3.946, 7.039, 21.59], [0.22, 3.39, 17.702], [3.676, 7.736, 13.981], [3.944, 3.041, 23.167], [9.198, 7.003, 23.552], [0.448, 9.764, 21.781], [2.198, 4.19, 23.604], [7.51, 8.637, 17.829], [5.696, 1.748, 23.537], [2.781, 5.704, 12.967], [2.198, 0.379, 22.061], [0.44, 1.793, 21.582], [5.7, 0.379, 22.064], [3.944, 1.788, 21.581], [5.468, 10.221, 16.076], [9.199, 0.383, 22.067], [9.2, 9.446, 23.599], [7.44, 5.824, 17.98], [3.949, 9.762, 21.776], [7.448, 1.792, 21.585], [3.95, 8.295, 23.171], [0.488, 2.093, 19.375], [7.524, 1.939, 19.461], [0.446, 3.041, 23.172], [9.164, 4.554, 18.248], [5.693, 4.19, 23.594], [9.219, 9.725, 18.193], [7.336, 7.276, 19.387], [6.79, 10.241, 11.884], [7.451, 8.295, 23.172], [4.55, 3.056, 17.577], [5.696, 5.63, 22.07], [2.197, 5.63, 22.077], [3.944, 6.96, 19.414], [2.331, 3.042, 19.256], [0.449, 8.297, 23.176], [9.196, 1.751, 23.542], [0.97, 7.391, 14.212], [0.599, 8.775, 18.525], [3.003, 8.216, 18.207], [9.198, 5.633, 22.078], [7.452, 7.041, 21.589], [0.266, 7.07, 19.56], [9.202, 0.604, 19.846], [5.516, 8.305, 19.286], [7.449, 4.515, 21.784], [7.452, 9.764, 21.779], [2.108, 6.136, 19.932], [2.198, 7.002, 23.548], [9.749, 9.224, 16.159], [2.194, 1.748, 23.532], [0.447, 4.517, 21.789], [5.701, 7.0, 23.542], [5.876, 9.897, 17.984], [6.486, 0.762, 13.6], [3.944, 4.512, 21.779], [7.446, 3.044, 23.171], [9.196, 4.192, 23.604], [4.079, 2.013, 19.413], [9.207, 3.168, 19.73], [0.444, 7.044, 21.594], [0.67, 0.879, 15.346], [5.947, 10.003, 10.006], [7.492, 3.305, 17.774], [6.211, 2.957, 12.287], [2.379, 4.302, 17.239], [5.799, 8.728, 12.662], [4.938, 6.798, 12.061], [8.51, 6.18, 14.53], [4.019, 0.459, 18.146], [9.337, 8.213, 14.131], [2.109, 0.608, 19.953], [9.066, 8.318, 19.71], [7.595, 3.522, 14.426], [2.069, 9.821, 16.191], [4.173, 5.642, 17.962], [6.373, 1.893, 15.73], [4.697, 2.902, 14.385], [2.071, 3.226, 15.304], [4.168, 9.94, 13.85], [1.178, 7.732, 16.507]]}, "notes_on_the_results": {"known_limit": "Where our DFT code holds a lanthanide's 4f shell in the core, it uses pslibrary's PAW files with an added f projector. That projector was set by agreement with VASP, so a repeat in VASP isn't wholly independent. "}, "run_times": ["melt and quench of 2 cells with the learned potential PET-MAD, 64 runs (164 atoms): 2,513 to 6,662 s each on 4 vCPUs (AMD EPYC, Intel Xeon).", "r²SCAN relaxation in our DFT code, 128 runs (164 atoms): 166 to 1,082 s each on 16 vCPUs (AMD EPYC, Intel Xeon).", "HSE06 single point in our DFT code, 4 runs (164 atoms): 564 to 1,004 s each on 16 vCPUs (AMD EPYC, Intel Xeon)."]}